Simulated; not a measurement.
{"material": "AlN with Ca on 8.33% of the cation sites and Hf on 8.33% of the cation sites, as a (0001) film at 0% biaxial strain", "series": ["AlN with 4 X on cation sites and 4 Hf on cation sites, in a cell of 48 formula units, as a film at 0% strain: the element X changes", "AlN with 4 Ca on cation sites and 4 X on cation sites, in a cell of 48 formula units, as a film at 0% strain: the element X changes", "AlN with n Ca on cation sites and n Hf on cation sites, in a cell of 48 formula units, as a film at 0% strain: the number n changes", "AlN with 4 Ca on cation sites and 4 Hf on cation sites, in a cell of 48 formula units, as a film: the strain changes"], "method": "Plane-wave PAW DFT in our DFT code, with static nuclei, in a neutral periodic cell of 48 formula units, Al40Ca4Hf4N48. Structures were searched with the learned potential PET-MAD, which also proposed the steps, and relaxed on r²SCAN+rVV10's forces at the k-point (¼, ¼, ¼). Values in r²SCAN, PBEsol and LDA are each relaxed again in that functional, on its own lattice, and HSE06's are single points on the r²SCAN+rVV10 structures. Energies, gaps and charges are taken on four k-points that include Γ, after a search for lower electronic states, which also tries spin in the main method, and in the others if the gap is narrow. A gap is between the last filled and the first empty level there, a defect's included. The smooth cutoff is centred at 570 eV, or 510 eV in HSE06. The film is a bulk cell with no surfaces, whose plane is held at this strain from the same composition's stress-free wurtzite phase (positive is tensile). Its height is free. The cations are in one fixed quasi-random arrangement. Coordinations are Hoppe's effective ones, with their weighted bond lengths. The layered structure is the wurtzite's own cell, relaxed with each column's mean buckling held at zero, so it needn't be a minimum. Two cells' levels are lined up by the mean electrostatic potential at their N atoms. There is no vibrational, surface or interface energy.", "known_errors": ["The checks against measurements give mean differences, for r²SCAN+rVV10 unless another method is named. Our marks were set beforehand. A value's is in brackets, and changes between compositions or stresses have to be within 50% of their size, with 80% going the right way.", "The lattice constant a, against AlScN and GaScN films: 0.8% off on 13 values (mark 1%); the changes are 31% off; 9 of 9 go the right way. This met our marks.", "The ratio c/a, against AlScN, AlBN, GaScN and ZnMgO films: 0.9% off on 20 values (mark 1.5%); the changes are 33% off; 12 of 12 go the right way. This met our marks.", "The HSE06 gap, against AlScN, AlBN, AlYN and ZnMgO films: 12% off on 13 values (mark 10%); the changes are 39% off; 7 of 8 go the right way. This missed our marks.", "The dopant's share past which rock salt is lower than wurtzite, against where it first appears in films: 33% off on 4 values (mark 25%). This missed our marks. It's 49% against 35 to 40% in AlScN, 37% against 58% in ZnMgO, and 19% against 30% in AlCrN.", "Other dopants weren't checked, nor the effects of vacancies or strain.", "VASP's r²SCAN+rVV10 differs by 1% on 7 energies (of 339 meV per formula unit on average).", "In undoped crystals, on 33 energies (of 350 meV per formula unit on average), the differences from the RPA are 3% for r²SCAN+rVV10, 5% for r²SCAN, 9% for PBEsol, 6% for LDA and 4% for HSE06.", "A doped cell's stress-free phases are searched twice, the second time harder. So a lower form may remain.", "Another quasi-random arrangement of the dopants changed 36 energies between phases by 5% on average, and 27 meV per formula unit at most."], "energy_over_the_wurtzite_phase_meV_per_formula_unit": {"layered hexagonal (held flat)": {"r²SCAN+rVV10": 364.4, "r²SCAN": 369.7, "PBEsol": 322.0, "LDA": 325.5, "HSE06": 363.0, "methods_agree_on_the_sign": "yes"}}, "lowest_of_these": {"r²SCAN+rVV10": "wurtzite", "r²SCAN": "wurtzite", "PBEsol": "wurtzite", "LDA": "wurtzite", "HSE06": "wurtzite"}, "changes": {"from": "AlN with Ca on 8.33% of the cation sites and Hf on 8.33% of the cation sites, stress-free", "the layered hexagonal (held flat) phase's energy over the wurtzite phase's, in meV per formula unit": {"r²SCAN+rVV10": 173.6, "r²SCAN": 168.8, "PBEsol": 171.8, "LDA": 179.8, "HSE06": 174.3, "methods_agree_on_the_sign": "yes"}, "the wurtzite phase's gap, in eV": {"r²SCAN+rVV10": 0.0, "r²SCAN": 0.0, "PBEsol": 0.0, "LDA": 0.0, "HSE06": -0.01, "methods_agree_on_the_sign": "too close to tell"}, "the wurtzite phase's last filled and first empty levels, in eV": {"HSE06": [0.0, 0.0]}}, "phases": {"wurtzite": {"search": "PET-MAD relaxed 17 starts, of which 17 kept this phase, and r²SCAN+rVV10 refined 1.", "r²SCAN+rVV10": {"a_A": 3.203, "c_A": 5.044, "c_over_a": 1.575, "mean_u": 0.3866, "least_and_most_buckling_of_a_column_A": [0.25, 0.67], "volume_per_cation_site_A3": 22.4, "by_element": {"Al": {"coordination": 3.9, "bond_A": 1.901, "bader_charge_e": 2.49}, "Ca": {"coordination": 4.0, "bond_A": 2.249, "bader_charge_e": 1.43}, "Hf": {"coordination": 4.1, "bond_A": 2.051, "bader_charge_e": 2.33}, "N": {"coordination": 3.7, "bond_A": 1.917, "bader_charge_e": -2.39}}, "mean_stress_in_the_plane_GPa": 0.0}, "r²SCAN": {"a_A": 3.207, "c_A": 5.052}, "PBEsol": {"a_A": 3.21, "c_A": 5.044}, "LDA": {"a_A": 3.185, "c_A": 5.001}, "gap_eV": {"r²SCAN+rVV10": 2.89, "r²SCAN": 2.91, "PBEsol": 2.48, "LDA": 2.46, "HSE06": 3.7}}, "layered hexagonal (held flat)": {"r²SCAN+rVV10": {"a_A": 3.203, "c_A": 4.541, "c_over_a": 1.418, "mean_u": 0.5, "least_and_most_buckling_of_a_column_A": [0.0, 0.0], "volume_per_cation_site_A3": 20.17, "by_element": {"Al": {"coordination": 3.4, "bond_A": 1.837, "bader_charge_e": 2.52}, "Ca": {"coordination": 4.5, "bond_A": 2.165, "bader_charge_e": 1.35}, "Hf": {"coordination": 4.4, "bond_A": 2.033, "bader_charge_e": 2.34}, "N": {"coordination": 3.3, "bond_A": 1.859, "bader_charge_e": -2.4}}, "mean_stress_in_the_plane_GPa": -27.7}, "r²SCAN": {"a_A": 3.207, "c_A": 4.56}, "PBEsol": {"a_A": 3.21, "c_A": 4.525}, "LDA": {"a_A": 3.185, "c_A": 4.474}, "gap_eV": {"r²SCAN+rVV10": 2.2, "r²SCAN": 2.23, "PBEsol": 1.74, "LDA": 1.68, "HSE06": 2.92}, "last_filled_and_first_empty_levels'_shifts_from_the_wurtzite_phase_eV": {"HSE06": [0.87, 0.09]}}}, "r²SCAN+rVV10_structure_of_the_wurtzite_phase": {"cell_A": [[9.609, 0.0, 0.0], [0.0, 11.095, 0.0], [0.0, 0.0, 10.087]], "fractional_positions": {"Al": "0.0008 0.9992 0.9989; 0.1638 0.2466 0.9961; 0.0006 0.1620 0.2491; 0.1601 0.4062 0.2500; 0.9967 0.9986 0.5018; 0.1594 0.2509 0.5008; 0.9971 0.1655 0.7488; 0.1613 0.4087 0.7497; 0.0072 0.5028 0.9940; 0.1576 0.7555 0.0033; 0.0012 0.6719 0.2556; 0.1587 0.9248 0.2507; 0.9948 0.5013 0.5090; 0.1550 0.7574 0.5032; 0.9981 0.6686 0.7494; 0.1590 0.9192 0.7545; 0.3296 0.9974 0.9966; 0.5005 0.2533 0.0042; 0.3306 0.1729 0.2448; 0.5045 0.4033 0.2487; 0.5033 0.2455 0.4959; 0.3316 0.1573 0.7531; 0.3287 0.4911 0.0152; 0.4986 0.7513 0.9995; 0.5055 0.9285 0.2567; 0.5089 0.7557 0.5069; 0.4975 0.9157 0.7516; 0.8322 0.2519 0.9910; 0.6684 0.1596 0.2556; 0.6723 0.9968 0.5049; 0.8343 0.2462 0.5041; 0.6654 0.1655 0.7433; 0.8381 0.4185 0.7537; 0.6645 0.5006 0.9963; 0.8433 0.7510 0.9943; 0.8374 0.9237 0.2565; 0.6767 0.5009 0.5100; 0.8378 0.7527 0.5078; 0.6758 0.6720 0.7507; 0.8411 0.9150 0.7492", "Ca": "0.3322 0.0096 0.4949; 0.5041 0.4027 0.7507; 0.3298 0.6678 0.7590; 0.6677 0.0040 0.9861", "Hf": "0.3271 0.6721 0.2306; 0.3294 0.4912 0.4816; 0.8401 0.4130 0.2442; 0.6717 0.6743 0.2476", "N": "0.9973 0.0037 0.1886; 0.1590 0.2480 0.1848; 0.9975 0.1648 0.4396; 0.1391 0.4114 0.4347; 0.9984 0.0050 0.6900; 0.1629 0.2444 0.6924; 0.9970 0.1663 0.9390; 0.1678 0.4137 0.9428; 0.0139 0.5091 0.1857; 0.1498 0.7620 0.1917; 0.9958 0.6622 0.4428; 0.1409 0.9093 0.4314; 0.0015 0.4993 0.6973; 0.1414 0.7632 0.6863; 0.0043 0.6639 0.9399; 0.1634 0.9170 0.9475; 0.3319 0.0034 0.1983; 0.5061 0.2423 0.1929; 0.3287 0.2067 0.4251; 0.5242 0.4128 0.4412; 0.3265 0.9938 0.7162; 0.4946 0.2149 0.6746; 0.3338 0.1685 0.9464; 0.4951 0.4214 0.9747; 0.3312 0.4828 0.2146; 0.5030 0.7674 0.1889; 0.3329 0.6787 0.4435; 0.5238 0.9078 0.4383; 0.3097 0.4838 0.6725; 0.5244 0.7578 0.6883; 0.3273 0.6604 0.9967; 0.4754 0.9017 0.9362; 0.6724 0.9999 0.2097; 0.8333 0.2387 0.1855; 0.6722 0.1647 0.4438; 0.8352 0.4145 0.4467; 0.6728 0.9980 0.7006; 0.8344 0.2534 0.6915; 0.6632 0.2002 0.9253; 0.8380 0.4217 0.9505; 0.6609 0.4974 0.1893; 0.8472 0.7581 0.1883; 0.6732 0.6643 0.4478; 0.8354 0.9144 0.4465; 0.6918 0.5123 0.6929; 0.8373 0.7510 0.6936; 0.6688 0.6682 0.9504; 0.8601 0.9043 0.9322"}}, "run_times": ["one phase's search with PET-MAD, and its r²SCAN+rVV10 relaxations in our DFT code, 2 runs (96 atoms): 186 to 216 s each on 8 vCPUs (AMD EPYC).", "one phase's r²SCAN+rVV10 relaxations in our DFT code as a clamped film, with starts and steps from PET-MAD (96 atoms): 148 s on 8 vCPUs (Intel Xeon).", "one route's r²SCAN+rVV10 relaxations and elastic bands in our DFT code, with starts and steps from PET-MAD (96 atoms): 688 s on 8 vCPUs (AMD EPYC 9755).", "r²SCAN+rVV10 single points in our DFT code, with a search for lower electronic states and Bader charges (96 atoms): 387 s on 8 vCPUs (AMD EPYC 9755).", "the phases, bands and saddle relaxed again in r²SCAN, in our DFT code, with steps from PET-MAD (96 atoms): 483 s on 8 vCPUs (AMD EPYC 9755).", "r²SCAN single points in our DFT code, with a search for lower electronic states (96 atoms): 195 s on 8 vCPUs (AMD EPYC 9755).", "the phases, bands and saddle relaxed again in PBEsol, in our DFT code, with steps from PET-MAD (96 atoms): 280 s on 8 vCPUs (AMD EPYC 9755).", "PBEsol single points in our DFT code, with a search for lower electronic states (96 atoms): 49 s on 8 vCPUs (AMD EPYC 9755).", "the phases, bands and saddle relaxed again in LDA, in our DFT code, with steps from PET-MAD (96 atoms): 474 s on 8 vCPUs (AMD EPYC 9755).", "LDA single points in our DFT code, with a search for lower electronic states (96 atoms): 60 s on 8 vCPUs (AMD EPYC 9755).", "HSE06 single points in our DFT code, with a search for lower electronic states (96 atoms): 26 s on one H100."]}